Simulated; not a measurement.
{"formula": "W2Rh9Ga", "space_group": "P4/mmm", "property": "relaxed structure and formation energy", "method": {"name": "r²SCAN", "program": "dft", "known_error": "On alloys and other crystals with few anions or none in our tests, it missed measured formation enthalpies by 0.05 eV per atom and volumes by 1.5% on average. Its competing phases and elements may have used any of our builds. Put on one zero, their energies agreed within 0.13 meV per atom in nine of ten, but about one magnetic run in fifty ended in another state."}, "notes": ["A learned potential took the relaxation's first steps, and DFT finished it. No distortion of lower symmetry was looked for, except any that an order of spins or orbitals brings, so the crystal may be unstable against one.", "The values with spin–orbit coupling rest on a further run, with no atom moved. All the others leave it out.", "The hull is built from a list of measured and predicted phases of these elements, in the same method. Most of those were relaxed by a learned potential and then loosely by DFT, which in a few left the potential's cell as it was.", "In our tests the cohesive energies of 22 transition metals missed by 0.4 eV per atom on average, and a compound carries its elements' errors in proportion.", "The states at the Fermi level are averaged over about 0.1 eV.", "A label such as Rh1 counts that element's sites, in the structure's order.", "The formation energy is relative to bcc W, fcc Rh and α-Ga.", "Our list of phases has no other structure of this formula, so none was compared."], "structure": {"cell": {"a": 3.826, "c": 11.481}, "sites": [["W", "2g", 0, 0, 0.327], ["Rh", "1c", 0.5, 0.5, 0], ["Rh", "2e", 0, 0.5, 0.5], ["Rh", "2h", 0.5, 0.5, 0.3354], ["Rh", "4i", 0, 0.5, 0.1706], ["Ga", "1a", 0, 0, 0]], "relaxed_in": "r²SCAN", "before_relaxation": {"source": "a calculated one from the Alexandria database", "space_group": "P4/mmm", "cell": {"a": 3.863, "c": 11.593}, "sites": [["W", "2g", 0, 0, 0.3271], ["Rh", "1c", 0.5, 0.5, 0], ["Rh", "2e", 0, 0.5, 0.5], ["Rh", "2h", 0.5, 0.5, 0.3355], ["Rh", "4i", 0, 0.5, 0.1709], ["Ga", "1a", 0, 0, 0]]}}, "values": {"formation_energy_eV_per_atom": -0.322, "energy_above_hull_meV_per_atom": 0, "cohesive_energy_eV_per_atom": 5.97, "band_gap_eV": 0.0, "states_at_fermi_level_per_eV_per_atom": 0.54, "unenhanced_sommerfeld_coefficient_mJ_per_K2_per_mol_of_atoms": 1.28, "density_g_per_cm3": 13.47, "volume_Å3_per_atom": 14.0, "magnetic_order": "none", "formation_energy_with_spin_orbit_eV_per_atom": -0.316, "band_gap_with_spin_orbit_eV": 0.0, "states_at_fermi_level_with_spin_orbit_per_eV_per_atom": 0.55, "dimensions_of_bonding": 3, "is_polar": false, "nearest_neighbours_Å": {"W–Rh": 2.62, "Rh–Rh": 2.69, "Rh–Ga": 2.71}, "neighbours": {"W": "12 Rh (4 at 2.62, 4 at 2.71 and 4 at 2.76 Å) [cuboctahedron]", "Rh1": "4 Ga at 2.71 Å and 8 Rh at 2.74 Å [cuboctahedron]", "Rh2": "8 Rh (4 at 2.69 and 4 at 2.71 Å) and 4 W at 2.76 Å [cuboctahedron]", "Rh3": "8 Rh at 2.69 Å and 4 W at 2.71 Å [cuboctahedron]", "Rh4": "2 W at 2.62 Å, 8 Rh (2 at 2.69, 4 at 2.71 and 2 at 2.74 Å) and 2 Ga at 2.74 Å [cuboctahedron]", "Ga": "12 Rh (4 at 2.71 and 8 at 2.74 Å) [cuboctahedron]"}, "shortest_distances_of_other_pairs_Å": {"W–Ga": 3.75, "W–W": 3.83, "Ga–Ga": 3.83}, "lowest_mixture_of_other_formulas": [{"formula": "WRh5", "space_group": "Cmmm", "share_of_atoms": 0.5, "formation_energy_eV_per_atom": -0.202, "structure_is_from": "Alexandria"}, {"formula": "WRh3", "space_group": "P6_3/mmc", "share_of_atoms": 0.333, "formation_energy_eV_per_atom": -0.28, "structure_is_from": "the Materials Project"}, {"formula": "RhGa", "space_group": "Pm-3m", "share_of_atoms": 0.167, "formation_energy_eV_per_atom": -0.727, "structure_is_from": "the Materials Project"}], "energy_above_that_mixture_meV_per_atom": -7}, "notes_on_the_results": {"notes": ["No lower state came from starting with parallel spins."]}, "run_times": {"relaxation_and_ground_state": ["The learned potential PET-MAD, first guess at the structure, which DFT may not use (12 atoms): 12 s on 4 vCPUs (AMD EPYC).", "r²SCAN single point, 5 runs (12 atoms): from 6 s (243 k-points, light settings) to 20 s (243 k-points, spin-polarised, light settings) on 4 vCPUs (AMD EPYC), summing to 63 s.", "r²SCAN relaxation (12 atoms, 256 k-points, 5 steps): 9 s on 16 vCPUs (AMD EPYC).", "r²SCAN single point with band energies (12 atoms, 256 k-points, bands at 126 k-points): 9 s on 16 vCPUs (AMD EPYC).", "r²SCAN single point with density of states (12 atoms, 128 k-points, 1,024-point k-mesh for the density of states): 25 s on 4 vCPUs (AMD EPYC).", "r²SCAN+SOC single point with density of states (12 atoms, 128 k-points, 1,024-point k-mesh for the density of states): 25 s on 16 vCPUs (AMD EPYC).", "Together these used 18 vCPU-minutes."]}}